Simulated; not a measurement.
{"formula": "Ca4PrO(BO3)3", "space_group": "Cm", "property": "piezoelectric response", "method": {"name": "r²SCAN, from the Berry phases and stresses of strained cells, the Born charges and the vibrations at Γ, at 0 K", "program": "our DFT code", "known_error": "In our tests of r²SCAN on three crystals like wurtzite, d₃₃ was 2 to 20% from the measured one, and a soft crystal's coefficients, or those whose electrons' and atoms' parts largely cancel, can be much further off; none of those tests used our PAW files with 4f in the core."}, "notes": ["The remaining notes are on the crystal's structure and ground state.", "Pr is calculated as trivalent, with its 4f electrons held in the core, so their moment and levels are left out. Its PAW file is pslibrary's, regenerated with an added f projector that was set by agreement with VASP.", "Pr's filled 4f level can really lie above the anions' bands, and narrow the gap greatly.", "The gap in r²SCAN is usually too narrow, unless a real 4f level lies inside it."], "caution": "Some of these results are doubtful; see the notes after them.", "values": {"largest_longitudinal_e_C_per_m2": null, "largest_longitudinal_d_pC_per_N": null, "largest_shear_d_pC_per_N": null, "size_of_hydrostatic_d_pC_per_N": null, "largest_longitudinal_g_mV_m_per_N": null, "largest_thickness_coupling_k2_percent": null, "largest_shear_thickness_coupling_k2_percent": null, "largest_clamped_film_e31f_C_per_m2": null, "largest_harvesting_figure_GPa": null, "e_C_per_m2": null, "d_pC_per_N": null}, "structure": {"cell": {"a": 8.139, "b": 16.001, "c": 3.617, "beta": 101.4}, "sites": [["Ca", "4b", 0, 0.1139, 0], ["Ca", "4b", 0.1275, 0.3184, 0.336], ["Pr", "2a", 0.3548, 0, 0.6662], ["B", "2a", 0.7399, 0, 0.3753], ["B", "4b", 0.3122, 0.1953, 0.7572], ["O", "2a", 0.1744, 0, 0.0841], ["O", "2a", 0.5671, 0, 0.277], ["O", "4b", 0.1587, 0.8308, 0.5583], ["O", "4b", 0.325, 0.4251, 0.4242], ["O", "4b", 0.3237, 0.27, 0.9473], ["O", "4b", 0.4537, 0.1467, 0.7606]], "relaxed_in": "r²SCAN", "starting_structure": "a measured one from the Crystallography Open Database"}, "ground_state": {"method": "r²SCAN", "program": "our DFT code", "energy_above_hull_meV_per_atom": 0, "magnetic_order_without_4f_moments": "none"}, "notes_on_the_results": {"notes": ["No reliable coefficients were found. The lowest vibration at Γ has a frequency of 22i cm⁻¹, which is within its error of zero, so the calculation can't tell whether the crystal would distort. That vibration's kinetic energy is 52% O, 24% Ca and 24% Pr."]}, "run_times": {"this_property": ["Our DFT code, r²SCAN DFPT Γ-point phonons, permittivity and Born charges with their ground state (18 atoms, 48 k-points): 6.5 min on 16 vCPUs (AMD EPYC)."]}}